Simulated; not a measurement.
{"formula": "CsNp(AsO4)2", "space_group": "P-3", "property": "effective masses", "method": {"name": "r²SCAN without spin–orbit coupling or phonons, as the bare bands' conductivity masses, averaged over each edge's carriers at 300 K", "program": "The DFT code and BoltzTraP2 26.3.1"}, "notes": ["A carrier's mass is the harmonic mean over directions.", "The distance to the next band is the least at one k-point, among the states within 0.1 eV of the edge.", "A density-of-states mass is that of one band with both spins which would hold as many carriers.", "The moments are held in their order, which a real crystal may have lost at 300 K. Another order, even of nearly the same energy, can halve or double a heavy mass.", "Values are capped at 50 mₑ. A heavier mass is only rough, and the interpolation's noise can make it far too light.", "In reality an actinide's 5f bands are much changed by spin–orbit coupling and by correlation, which are left out, so the figures for any edge that is made of them are only a rough guide.", "Coordinates of k are in the reciprocal axes of the conventional cell.", "The remaining notes are on the crystal's structure and ground state.", "A partly filled 5f shell has several states in r²SCAN, and a calculation can end in one that is up to 0.1 eV per atom above the lowest, with another gap and another ranking of the magnetic orders.", "The ground state's moments on neptunium are the spins alone, without the orbital moments that spin–orbit coupling brings. The real moments on neptunium, and their order, may be quite different, or they may vanish.", "r²SCAN puts the filled 5f levels of neptunium too high and the empty ones too low, so the real gap may be much wider than r²SCAN's, as it was by 1.5 to 2 eV in our tests of three dioxides.", "The ground state's two gaps alone don't show whether spin–orbit coupling has inverted the bands.", "With spin–orbit coupling a gap in r²SCAN is usually too narrow, unless the bands are inverted, so it needn't be nearer the real one than the gap without.", "r²SCAN can choose the wrong magnetic order, or give one to a crystal that really has none."], "caution": "Some of these results are doubtful; see the notes after them.", "values": {"electron_mass_mₑ": 6.5, "electron_masses_by_direction_mₑ": {"in the ab plane": 4.3, "along c": "over 50"}, "electron_density_of_states_mass_mₑ": 8.2, "effective_density_of_conduction_states_at_300_K_per_cm3": 5.9e+20, "conduction_bottom_at": "L", "distance_to_the_next_conduction_band_of_its_spin_eV": 0.0, "distance_to_the_conduction_bottom_of_the_other_spin_eV": 0.63, "hole_mass_mₑ": 37, "hole_masses_by_direction_mₑ": {"in the ab plane": 25, "along c": "over 50"}, "hole_density_of_states_mass_mₑ": 12, "effective_density_of_valence_states_at_300_K_per_cm3": 1.1e+21, "valence_top_at": "near k = (0.67, −0.33, 0.01)", "distance_to_the_next_valence_band_of_its_spin_eV": 0.35, "distance_to_the_valence_top_of_the_other_spin_eV": 1.04}, "structure": {"cell": {"a": 5.284, "c": 9.424}, "sites": [["Cs", "1a", 0, 0, 0], ["Np", "1b", 0, 0, 0.5], ["As", "2d", "1/3", "2/3", 0.2921], ["O", "2d", "1/3", "2/3", 0.1192], ["O", "6g", 0.0594, 0.3494, 0.3642]], "relaxed_in": "r²SCAN", "starting_structure": "a calculated one from the Alexandria database"}, "ground_state": {"method": "r²SCAN", "program": "dft", "energy_above_hull_meV_per_atom": 5, "magnetic_order": "ferromagnetic", "kind_of_order_is_decided_in_this_method": false}, "notes_on_the_results": {"notes": ["Spin–orbit coupling, which is left out, takes much of r²SCAN's gap, so the real masses may be far from these, and even several times lighter.", "Electrons, whose edge lies at L: 4.34 mₑ in the ab plane and 360 along c, with a harmonic mean of 6.47. Their density-of-states mass, that of one band with both spins which would hold as many carriers as all their valleys do, is 8.24 mₑ. At the edge's own wavevector, the next band of its spin lies 0.15 eV higher. Among the states within 0.1 eV of the edge, that vertical distance falls to zero. The other spin's edge lies about 0.63 eV higher.", "Holes, whose edge lies at a point near k = (0.67, −0.33, 0.01): 25.0 mₑ in the ab plane and 620 along c, with a harmonic mean of 36.8. Their density-of-states mass, that of one band with both spins which would hold as many carriers as all their valleys do, is 12.4 mₑ. At the edge's own wavevector, the next band of its spin lies 0.38 eV lower. Among the states within 0.1 eV of the edge, that vertical distance falls to about 0.35 eV. The other spin's edge lies about 1.04 eV lower.", "The gap of these bands, 1.17 eV, is well under HSE06's, 3.22, so their edges may be other states than the real ones, or have other shapes.", "The remaining notes are on the crystal's structure and ground state.", "The magnetic order is undecided, since the lowest states are too close to rank with confidence."], "on_the_method": {"known_error": "We have no test on magnets or on bands as narrow as its electrons' and holes', whose masses depend strongly on the functional, and whose real carriers often hop as small polarons."}}, "run_times": {"this_property": ["r²SCAN single point with band energies, 5 runs (12 atoms, 196 k-points, spin-polarised): from 15 s (bands at 1 k-point) to 43 s (bands at 320 k-points) on 16 vCPUs (Intel Xeon), summing to 2.6 min.", "BoltzTraP2, band interpolation and Boltzmann transport (12 atoms, 6 bands, 243 irreducible k-points): 3 s on 4 vCPUs (AMD EPYC).", "Together these used 41 vCPU-minutes."]}}